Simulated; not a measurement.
{"material": "Pb on InAlAs₂(001)", "family": "semiconductors under one contact", "design": {"semiconductor": "InAlAs2", "face": "(001)", "contact": "Pb"}, "name": "Pb on InAlAs₂(001)", "semiconductor": "InAlAs2", "semiconductor_face": "(001)", "contact": "Pb", "contact_structure": "fcc", "contact_space_group": "Fm-3m", "spin": "none, so any magnetic order is left out", "terminating_element": null, "segregated_element": null, "method": "Periodic cells of alternating semiconductor and contact, each with two interfaces and its own orientation of the contact, which takes the strain. The learned potential PET-MAD chose each cell's endings and arrangement. Our DFT code then relaxed all but the semiconductor's middle in r²SCAN (PAW, 480 eV). A barrier joins r²SCAN's Fermi level to the bulk's HSE06 band edges through the electrostatic potential in that middle, with spin–orbit coupling in the valence edge. It and the interface energy are means of the cell's two interfaces. The interface energy is against the bulk semiconductor and the strained contact, whose strain energy is the learned potential's, at the chemical potentials given, which are in the middle of any range that is left free, and against the pure element for any added atoms. That with no reservoir has each cell at the potentials that favour it least, of those that the two crystals allow with the difference between the two mixed elements held as given. A relaxation has settled once its forces are under 0.12 eV/Å and the next step promises under 0.03 eV, or once they are under 0.35 eV/Å and two steps have gained under 0.03 eV.", "check_against_measurements": {"summary": "The calculated electron barriers were compared with 84 published values, for cleanly laid metals and a few silicides on 16 semiconductors, and their difference between two semiconductors under one contact was 0.42 eV off (root mean square), or 0.38 eV without two partly finished cases. Diamond, SiC, GaN and ZnO were then set aside, as their barriers had been 0.6 to 1.2 eV off in separate checks of changing the contact, and on the other eleven it was 0.30 eV off, against 0.58 eV for predicting none, with barriers that were 0.16 eV too low on average, and nearly 0.4 eV on ZnS, ZnTe and CdTe. The difference between two contacts on one III–V crystal was worse than predicting none, and so was that between two nitrides or other such compounds on Si or Ge. On Ge, counting a later comparison, six of the seven contacts that were calculated under 0.35 eV measure 0.49 to 0.60. The ordered alloys, InAs, GaSb, AlSb, AlP, BP, BAs, BeTe, CdSe, the polar faces of CdS, compound contacts on any of these but Si and Ge, hole barriers, interface energies and the effect of changing the face are unchecked.", "properties": {"electron barrier": {"bar": "missed, with an error in a change of 0.42 eV, against a bar of 0.40 and 1.50 for predicting no change, once two partly finished cases are counted", "least_change_taken_as_resolved": "0.45 eV"}}, "failed": {"a barrier's change between two contacts on one III–V crystal": "an error in a change of 0.22 eV, against a bar of 0.40 and 0.17 for predicting no change", "a barrier's change between two nitrides or other such compounds on Si or Ge": "an error in a change of 0.36 eV, against a bar of 0.40 and 0.26 for predicting no change"}}, "notes": ["with one cell, the barrier is that of the arrangement found, and another search could give a different one", "arsenic's chemical potential is against its layers as r²SCAN relaxed them, which lie much further apart than in grey arsenic", "every interface is clean and at 0 K; the search lets the outer 3 to 4 Å of each crystal mix, which for a reactive metal can take up most or all of the contact, as that may be only 11 Å thick", "the search is short and can miss the lowest arrangement, and the barriers have no image lowering or band bending", "the k-mesh is shifted to leave out the zone's centre, so states at a band's very edge aren't sampled; a negative barrier means that the Fermi level lies in the band, and its size is rough", "VASP supplied the band edges' small steps from the k-mesh to the true extrema, and the spin–orbit shift", "the two mixed elements' chemical potentials differ as the energies of formation of InAs and AlAs do, or as nearly as the contact allows", "InAlAs₂ is an ordered crystal, which stands for the alloy with equal parts"], "caution": "Some of these results are doubtful; see the notes after them.", "electron_barrier_eV": 0.7, "hole_barrier_eV": 0.66, "hse06_band_gap_eV": 1.36, "interface_energy_J_per_m2": 0.51, "interface_energy_with_no_reservoir_J_per_m2": 0.68, "values_are": "means over the cells", "cells_without_a_result": 0, "barrier_standard_error_eV": 0.14, "barrier_standard_error_is": "from the difference between a cell's two interfaces", "chemical_potentials_against_the_elements_eV": {"In": -0.37, "Al": -0.85, "As": -0.37, "Pb": 0.0}, "cells": [{"contact_face": "(111)", "contact_strains_percent": [-0.2, -4.0], "area_angstrom2": 51.8, "formula": "Al12As27In12Pb21", "electron_barrier_eV": 0.7, "hole_barrier_eV": 0.66, "interface_energy_J_per_m2": 0.51, "rough_electron_barriers_at_the_semiconductors_upper_and_lower_faces_from_the_field_in_its_middle_eV": [0.84, 0.55], "k_mesh": [6, 4, 1], "largest_force_eV_per_angstrom": 0.079, "relaxation_settled": true, "thickest_mixed_layer_angstrom": 0.0, "contact_atoms": 21, "contact_atoms_over_3.6_angstrom_from_the_semiconductors": 15, "structure_from_the_learned_potential": {"lattice_angstrom": [[4.156, 4.156, 0.0], [-8.311, 4.156, 0.0], [3.855, -0.899, 38.62]], "species": ["Pb", "Pb", "Pb", "Pb", "Pb", "Pb", "Pb", "Pb", "As", "As", "As", "In", "In", "In", "As", "As", "As", "Al", "Al", "Al", "As", "As", "As", "In", "In", "In", "As", "As", "As", "Al", "Al", "Al", "As", "As", "As", "In", "In", "In", "As", "As", "As", "Al", "Al", "Al", "As", "As", "As", "In", "In", "In", "As", "As", "As", "Al", "Al", "Al", "As", "As", "As", "Pb", "Pb", "Pb", "Pb", "Pb", "Pb", "Pb", "Pb", "Pb", "Pb", "Pb", "Pb", "Pb"], "cartesian_positions_angstrom": [[-0.891, 0.508, -16.178], [-5.922, 5.52, -16.211], [-0.047, 3.895, -16.136], [-2.549, 6.361, -16.264], [-3.371, 3.095, -16.166], [0.016, 5.503, -13.205], [-4.149, 5.668, -13.186], [0.015, 1.502, -13.162], [-6.218, 4.094, -11.998], [-2.102, 4.101, -11.96], [2.119, 4.09, -11.949], [-2.071, 6.161, -10.231], [-6.227, 6.127, -10.22], [-2.08, 1.996, -10.22], [-4.147, 6.246, -8.616], [0.004, 2.091, -8.617], [0.001, 6.248, -8.614], [-4.15, 4.173, -7.256], [0.001, 0.015, -7.259], [0.004, 4.17, -7.258], [-6.23, 4.155, -5.91], [2.081, 4.156, -5.909], [-2.073, 4.155, -5.908], [-2.078, 6.233, -4.298], [-6.233, 6.233, -4.298], [-2.078, 2.078, -4.298], [-4.156, 2.078, -2.695], [-4.156, 6.233, -2.695], [0.0, 2.078, -2.695], [-4.156, 4.156, -1.348], [0.0, 0.0, -1.348], [0.0, 4.156, -1.348], [-6.233, 4.156, 0.0], [2.078, 4.156, 0.0], [-2.078, 4.156, 0.0], [-2.078, 6.233, 1.603], [-6.233, 6.233, 1.603], [-2.078, 2.078, 1.603], [-4.156, 2.078, 3.206], [-4.156, 6.233, 3.206], [0.0, 2.078, 3.206], [-4.156, 4.156, 4.554], [0.0, 0.0, 4.554], [0.0, 4.156, 4.554], [-6.234, 4.151, 5.893], [2.072, 4.154, 5.906], [-2.072, 4.146, 5.906], [-2.053, 6.232, 7.498], [2.047, 2.068, 7.499], [-2.08, 2.072, 7.522], [-4.157, 6.225, 9.068], [-4.152, 2.108, 9.142], [-0.006, 2.033, 9.144], [-0.002, 4.149, 10.438], [-4.162, 4.219, 10.485], [-4.151, 8.229, 10.486], [-2.058, 4.196, 11.821], [2.054, 4.093, 11.82], [-6.234, 4.133, 11.866], [1.277, 2.043, 13.535], [-1.288, 6.232, 13.557], [-2.078, 2.066, 13.598], [-5.785, 5.808, 16.45], [-2.54, 6.666, 16.476], [-3.331, 3.368, 16.694], [-0.813, 0.808, 16.719], [0.017, 4.161, 16.708], [1.85, 3.539, 19.56], [-7.307, 4.383, 19.598], [-0.665, 6.055, 19.506], [-1.466, 2.728, 19.532], [-3.984, 5.205, 19.569]]}, "structure_relaxed_in_r2scan": {"lattice_angstrom": [[4.156, 4.156, 0.0], [-8.311, 4.156, 0.0], [3.735, -0.913, 38.549]], "species": ["Pb", "Pb", "Pb", "Pb", "Pb", "Pb", "Pb", "Pb", "As", "As", "As", "In", "In", "In", "As", "As", "As", "Al", "Al", "Al", "As", "As", "As", "In", "In", "In", "As", "As", "As", "Al", "Al", "Al", "As", "As", "As", "In", "In", "In", "As", "As", "As", "Al", "Al", "Al", "As", "As", "As", "In", "In", "In", "As", "As", "As", "Al", "Al", "Al", "As", "As", "As", "Pb", "Pb", "Pb", "Pb", "Pb", "Pb", "Pb", "Pb", "Pb", "Pb", "Pb", "Pb", "Pb"], "cartesian_positions_angstrom": [[-0.906, 0.479, -16.23], [-5.992, 5.473, -16.208], [-0.071, 3.898, -16.167], [-2.62, 6.332, -16.211], [-3.422, 3.084, -16.15], [0.007, 5.49, -13.186], [-4.137, 5.575, -13.218], [0.02, 1.503, -13.15], [-6.206, 4.116, -11.944], [-2.09, 4.103, -11.903], [2.123, 4.101, -11.924], [-2.071, 6.181, -10.228], [-6.226, 6.156, -10.217], [-2.075, 2.0, -10.21], [-4.147, 6.251, -8.609], [0.007, 2.091, -8.604], [-0.0, 6.248, -8.605], [-4.149, 4.172, -7.257], [0.004, 0.014, -7.253], [0.003, 4.169, -7.254], [-6.228, 4.157, -5.907], [2.081, 4.157, -5.906], [-2.074, 4.157, -5.906], [-2.078, 6.233, -4.298], [-6.233, 6.233, -4.298], [-2.078, 2.078, -4.298], [-4.156, 2.078, -2.695], [-4.156, 6.233, -2.695], [0.0, 2.078, -2.695], [-4.156, 4.156, -1.348], [0.0, 0.0, -1.348], [0.0, 4.156, -1.348], [-6.233, 4.156, 0.0], [2.078, 4.156, 0.0], [-2.078, 4.156, 0.0], [-2.078, 6.233, 1.603], [-6.233, 6.233, 1.603], [-2.078, 2.078, 1.603], [-4.156, 2.078, 3.206], [-4.156, 6.233, 3.206], [0.0, 2.078, 3.206], [-4.156, 4.156, 4.554], [0.0, 0.0, 4.554], [0.0, 4.156, 4.554], [-6.234, 4.154, 5.893], [2.072, 4.158, 5.903], [-2.072, 4.148, 5.903], [-2.055, 6.234, 7.499], [2.05, 2.072, 7.5], [-2.079, 2.074, 7.522], [-4.157, 6.228, 9.056], [-4.153, 2.113, 9.126], [-0.008, 2.032, 9.127], [-0.006, 4.151, 10.424], [-4.167, 4.22, 10.477], [-4.149, 8.234, 10.479], [-2.064, 4.225, 11.779], [2.054, 4.072, 11.774], [-6.234, 4.147, 11.846], [1.255, 2.048, 13.537], [-1.275, 6.25, 13.548], [-2.062, 2.065, 13.523], [-5.777, 5.822, 16.528], [-2.457, 6.597, 16.559], [-3.265, 3.342, 16.706], [-0.813, 0.785, 16.748], [0.03, 4.144, 16.784], [1.826, 3.567, 19.542], [-7.306, 4.426, 19.537], [-0.693, 6.06, 19.532], [-1.507, 2.743, 19.573], [-3.999, 5.224, 19.562]]}}], "notes_on_the_results": {"notes": ["in cell 1 the two interfaces together are rich in the semiconductor's anions, as the search could choose among a face's endings and add atoms; a real contact with fewer to draw on could have another barrier", "the search could add or remove atoms at the chemical potentials given, as if from a reservoir, and the interface energy includes what that gained; had the two crystals been their only source, with pure elements left over or the alloy's proportions shifted, the same cells would give 0.68 J/m², or less if those elements reacted in turn", "along (001) this ordered alloy is a stack of pure planes, and the search tried only three of each face's four endings, so which parent compound's layer meets the contact, and a surplus of up to a plane, may come from that limit or from only a slight preference"]}, "run_times": ["structure search with the learned potential PET-MAD, 2 runs (72 to 92 atoms): 232 to 259 s each on 16 vCPUs (Intel Xeon).", "r²SCAN relaxation in our DFT code (72 atoms): 119 s on 16 vCPUs (Intel Xeon).", "r²SCAN single point in our DFT code (72 atoms): 610 s on 16 vCPUs (Intel Xeon)."]}